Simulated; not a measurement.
{"formula": "Nb3Co6Si2", "space_group": "Im-3m", "property": "plasma frequency and Fermi velocity", "method": {"name": "r²SCAN", "program": "The DFT code and BoltzTraP2 26.3.1", "known_error": "In our tests on 28 metals, its plasma frequencies missed the measured ones by 13% in the median and were mostly too high, most of all in the magnets Fe and FeSn, at 1.7 and 2.6 times the measured."}, "notes": ["BoltzTraP2 interpolated the bands from 3654 irreducible k-points. The sums over the Fermi surface are at 300 K, without spin–orbit coupling. The plasma frequency is Drude's, unscreened. All electrons are taken to have one mean free path λ, which isn't calculated. Correlations that make electrons heavier are left out.", "These are the figures of the magnetic order that is given, and can change much with that order.", "The remaining notes are on the crystal's structure and ground state.", "r²SCAN puts the magnetic metals Cr, Fe and Co too low in energy beside many of their compounds, so one that has been made can seem unstable, most of all where that element is among its competing phases.", "r²SCAN can give a metal moments that are too large, or that the real one lacks, and can choose the wrong order."], "caution": "The crystal's structure or ground state is in some doubt; see the notes after the results.", "structure": {"cell": {"a": 8.169}, "sites": [["Nb", "12e", 0.2722, 0, 0], ["Co", "24h", 0, 0.3459, 0.3459], ["Si", "8c", 0.25, 0.25, 0.25]], "relaxed_in": "r²SCAN", "starting_structure": "a calculated one from the Alexandria database"}, "values": {"plasma_frequency_eV": 2.94, "rms_fermi_velocity_1e5_m_per_s": 2.26, "resistivity_times_mean_free_path_1e-16_ohm_m2": 14.8, "spin_polarisation_of_current_percent": 50}, "ground_state": {"method": "r²SCAN", "program": "dft", "energy_above_hull_meV_per_atom": 43, "magnetic_order": "ferromagnetic", "kind_of_order_is_decided_in_this_method": false}, "notes_on_the_results": {"notes": ["The mean plasma frequency is 2.54 eV for the majority spin and 1.47 eV for the minority spin, which add in squares. In these sums the two spins have 0.31 and 0.49 states per eV and atom, with root-mean-square velocities of 3.15 and 1.45 × 10⁵ m/s. With one relaxation time, the current's spin polarisation is 50%, in favour of the majority spin.", "The remaining notes are on the crystal's structure and ground state.", "The magnetic order is undecided, since the lowest states are too close to rank with confidence."]}, "run_times": {"this_property": ["r²SCAN single point with band energies, 37 runs (22 atoms, 8×8×8 k-mesh, spin-polarised): from 16 s (bands at 20 k-points) to 3.0 min (bands at 261 k-points) on 16 vCPUs, summing to 67 min.", "BoltzTraP2, band interpolation and Boltzmann transport, 6 runs (22 atoms, 28 bands): from 7 s (47 irreducible k-points) to 49 s (1,330 irreducible k-points) on 4 vCPUs (AMD EPYC), summing to 97 s.", "BoltzTraP2, band interpolation and Boltzmann transport (22 atoms, 28 bands, 3,654 irreducible k-points): 4.1 min on 32 vCPUs (AMD EPYC).", "Together these used 20 vCPU-hours."]}}